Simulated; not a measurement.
{"material": "amorphous Lu₀.₆Sc₀.₄O₁.₅ on 4H-SiC", "family": "amorphous insulators on GaN and silicon carbide", "design": {"channel": "4H-SiC", "host": "Lu", "guest": "Sc", "share": 0.4, "nitrogen": 0}, "what": "one cell of amorphous Lu₀.₆Sc₀.₄O₁.₅", "formula": "Lu24Sc16O60", "method": "Quenched from the melt with the learned potential PET-MAD, which also gave the vibrations, and relaxed with its cell in r²SCAN (our DFT code). The gap with vibrations is from one snapshot, so its difference from the gap at rest is noisy. A gap is at Γ. It passes over one filled level for every 20 anions, and up to as many empty ones that are spread over fewer than ten atoms. The optical permittivity is from r²SCAN in VASP.", "check_against_measurements": {"summary": "Barriers for holes were compared with 18 photoemission values from three groups, mostly of simple oxides on GaN. A change of insulator within one group's values was 0.63 eV off, against 1.03 eV for predicting no change, but among the metal oxides alone it was hardly better than predicting no change. Barriers for electrons failed the same check (1.6 eV off, no better than no change), and oxynitrides, the interface's own dipole and the other properties are unchecked.", "properties": {"barrier for holes": {"bar": "missed, with an error in a change of 0.63 eV, where 0.5 was allowed and predicting no change gives 1.03", "least_change_taken_as_resolved": "0.65 eV"}}, "failed": {"barrier for electrons": "an error in a change of 1.63 eV, against a bar of 0.50 and 1.60 for predicting no change"}}, "known_limit": "Against 12 measured cases on GaN and SiC, ten of this method's conduction edges were within about 0.8 eV, as often high as low. MgO's was about 3 eV too low, and that of an oxide of Al and Ti 1.5 eV too high. So a change in the barrier for electrons between insulators was no better than predicting none.", "caveats": ["By our own rule, a cell is partly crystallised if its cations' strongest Bragg peak is over half a perfect crystal's. Glassy ones have 0.15 to 0.4 of it, and some lie between.", "The hybrid's gaps of these glasses can miss those of real films by about 2 eV either way. Silica's is 9.9 eV against a measured 8.9 (Afanas'ev and Stesmans, 2000), and MgO's barriers on GaN are 2.3 eV for holes and 0.1 for electrons, against a measured 1.2 and 2.8 (Supardan and colleagues, 2019)."], "quench_ps": 14.7, "partly_crystallised": false, "density_g_cm3": 7.16, "optical_permittivity_zz": 3.849, "gap_ev": {"r2scan": 3.997, "hse06": 5.19, "dielectric_dependent_pbe0": 6.019, "dielectric_dependent_pbe0_with_vibrations": 5.618}, "cations": {"Lu": {"anions_around": 6.167, "median_bond_angstrom": 2.231}, "Sc": {"anions_around": 5.625, "median_bond_angstrom": 2.106}}, "largest_force_left_ev_angstrom": 0.026, "structure_from_learned_potential": {"lattice_angstrom": [[11.088, 0.0, 0.0], [0.0, 11.088, 0.0], [0.0, 0.0, 11.088]], "sites_fractional": [["Lu", 0.0719, 0.3283, 0.617], ["O", 0.8746, 0.7012, 0.4497], ["O", 0.1546, 0.2256, 0.7621], ["Sc", 0.0312, 0.6666, 0.3557], ["Lu", 0.2463, 0.839, 0.9073], ["Lu", 0.4874, 0.4872, 0.1945], ["Sc", 0.4079, 0.4086, 0.6234], ["Lu", 0.5617, 0.7537, 0.7569], ["O", 0.5727, 0.5658, 0.3614], ["O", 0.7555, 0.4898, 0.5548], ["O", 0.1503, 0.4593, 0.9808], ["Lu", 0.7813, 0.9439, 0.2637], ["O", 0.7984, 0.7864, 0.1611], ["Sc", 0.4209, 0.5683, 0.9163], ["O", 0.3596, 0.3831, 0.2987], ["Sc", 0.6789, 0.5096, 0.7167], ["Lu", 0.3781, 0.2094, 0.3863], ["O", 0.1926, 0.9834, 0.7723], ["Lu", 0.227, 0.6244, 0.68], ["Sc", 0.5933, 0.176, 0.1812], ["O", 0.4076, 0.2484, 0.7483], ["O", 0.3766, 0.6079, 0.0865], ["Sc", 0.6753, 0.3922, 0.4206], ["O", 0.0273, 0.2053, 0.4541], ["Sc", 0.2947, 0.0686, 0.0965], ["Lu", 0.0047, 0.8302, 0.0987], ["O", 0.1291, 0.7302, 0.5331], ["O", 0.5629, 0.8061, 0.5783], ["Sc", 0.2214, 0.4564, 0.3909], ["Lu", 0.8567, 0.1195, 0.0539], ["Lu", 0.5732, 0.1673, 0.6473], ["O", 0.3273, 0.5464, 0.5248], ["Sc", 0.4834, 0.6584, 0.4864], ["O", 0.5252, 0.5705, 0.6452], ["Lu", 0.0701, 0.0412, 0.3405], ["Lu", 0.2678, 0.3325, 0.8834], ["O", 0.1997, 0.2039, 0.0155], ["Lu", 0.1867, 0.582, 0.1359], ["O", 0.9077, 0.2543, 0.6833], ["O", 0.2531, 0.0996, 0.2717], ["Lu", 0.7704, 0.8487, 0.5423], ["O", 0.394, 0.9297, 0.9984], ["O", 0.529, 0.316, 0.517], ["O", 0.6699, 0.5605, 0.1316], ["O", 0.4352, 0.3975, 0.9834], ["Sc", 0.8389, 0.8681, 0.8256], ["Lu", 0.7418, 0.6533, 0.2992], ["O", 0.4717, 0.1483, 0.0549], ["O", 0.9461, 0.0094, 0.1833], ["O", 0.902, 0.9411, 0.6682], ["O", 0.1046, 0.7436, 0.7758], ["O", 0.5856, 0.0855, 0.8291], ["Sc", 0.5582, 0.9881, 0.975], ["O", 0.4039, 0.802, 0.4014], ["O", 0.5222, 0.0942, 0.3173], ["Lu", 0.5238, 0.9466, 0.4465], ["Lu", 0.5496, 0.2643, 0.9082], ["O", 0.681, 0.0351, 0.5564], ["O", 0.79, 0.2579, 0.4237], ["O", 0.9733, 0.2259, 0.9452], ["O", 0.2621, 0.2997, 0.5321], ["O", 0.7181, 0.2692, 0.0098], ["O", 0.1815, 0.9793, 0.507], ["O", 0.1535, 0.9686, 0.0259], ["O", 0.2119, 0.6264, 0.3248], ["O", 0.6577, 0.3342, 0.7622], ["Lu", 0.8437, 0.3325, 0.8474], ["O", 0.6893, 0.0345, 0.1164], ["Lu", 0.729, 0.6857, 0.0024], ["Lu", 0.9145, 0.5789, 0.603], ["O", 0.4269, 0.082, 0.5486], ["Lu", 0.0165, 0.5875, 0.8922], ["O", 0.6175, 0.3433, 0.2359], ["Lu", 0.8593, 0.1278, 0.5424], ["O", 0.3245, 0.4834, 0.7753], ["O", 0.8197, 0.4719, 0.3062], ["O", 0.1411, 0.7153, 0.0094], ["Sc", 0.0906, 0.0918, 0.8979], ["O", 0.8922, 0.9763, 0.4221], ["O", 0.9988, 0.6491, 0.1879], ["Sc", 0.2308, 0.8154, 0.4073], ["O", 0.0969, 0.8459, 0.293], ["O", 0.6708, 0.8317, 0.3701], ["O", 0.8993, 0.7375, 0.9374], ["O", 0.5984, 0.5996, 0.8769], ["Sc", 0.051, 0.3358, 0.0781], ["O", 0.3713, 0.7225, 0.8055], ["O", 0.9277, 0.9898, 0.9258], ["Lu", 0.0807, 0.8835, 0.6451], ["O", 0.9043, 0.4541, 0.0107], ["O", 0.7665, 0.7311, 0.7009], ["Lu", 0.2712, 0.1172, 0.6505], ["O", 0.0765, 0.5043, 0.7115], ["O", 0.6632, 0.847, 0.9049], ["O", 0.1069, 0.407, 0.2405], ["Sc", 0.9479, 0.3438, 0.3486], ["O", 0.0344, 0.474, 0.4699], ["O", 0.8518, 0.5157, 0.7844], ["Sc", 0.7767, 0.4053, 0.1366], ["O", 0.9072, 0.2681, 0.1827]]}, "structure_after_r2scan": {"lattice_angstrom": [[11.082, -0.235, -0.107], [-0.235, 11.072, -0.245], [-0.107, -0.245, 11.122]], "sites_fractional": [["Lu", 0.0717, 0.3264, 0.618], ["O", 0.8727, 0.6938, 0.4453], ["O", 0.1531, 0.2256, 0.7598], ["Sc", 0.0055, 0.6022, 0.3412], ["Lu", 0.2453, 0.8473, 0.9039], ["Lu", 0.4882, 0.4769, 0.1865], ["Sc", 0.4071, 0.4109, 0.6268], ["Lu", 0.5624, 0.7491, 0.7522], ["O", 0.574, 0.5625, 0.3616], ["O", 0.7627, 0.4839, 0.5565], ["O", 0.1569, 0.4665, 0.9872], ["Lu", 0.7797, 0.9456, 0.262], ["O", 0.7999, 0.7855, 0.1634], ["Sc", 0.4219, 0.5764, 0.9226], ["O", 0.3612, 0.3832, 0.3007], ["Sc", 0.6846, 0.5108, 0.7155], ["Lu", 0.3823, 0.2111, 0.3899], ["O", 0.1952, 0.9866, 0.7717], ["Lu", 0.2259, 0.626, 0.6828], ["Sc", 0.5974, 0.1723, 0.1884], ["O", 0.4076, 0.2541, 0.7494], ["O", 0.3874, 0.6133, 0.0972], ["Sc", 0.6722, 0.3927, 0.4222], ["O", 0.0225, 0.2044, 0.452], ["Sc", 0.2945, 0.078, 0.0987], ["Lu", 0.0124, 0.8343, 0.105], ["O", 0.1145, 0.7188, 0.5399], ["O", 0.566, 0.8055, 0.5767], ["Sc", 0.2223, 0.4502, 0.391], ["Lu", 0.858, 0.1183, 0.0517], ["Lu", 0.5728, 0.1704, 0.6498], ["O", 0.3238, 0.5459, 0.529], ["Sc", 0.4786, 0.6548, 0.4842], ["O", 0.5298, 0.5697, 0.64], ["Lu", 0.0769, 0.0378, 0.3434], ["Lu", 0.2678, 0.3374, 0.8844], ["O", 0.2039, 0.2114, 0.015], ["Lu", 0.1963, 0.5991, 0.1386], ["O", 0.9059, 0.2529, 0.681], ["O", 0.2497, 0.1138, 0.2714], ["Lu", 0.7695, 0.8423, 0.539], ["O", 0.3934, 0.9341, 0.0061], ["O", 0.5299, 0.3183, 0.5184], ["O", 0.6732, 0.556, 0.1266], ["O", 0.438, 0.4037, 0.9874], ["Sc", 0.8417, 0.8624, 0.8253], ["Lu", 0.7359, 0.6561, 0.2973], ["O", 0.4757, 0.1549, 0.058], ["O", 0.9464, 0.0137, 0.1847], ["O", 0.8995, 0.9366, 0.668], ["O", 0.1004, 0.7454, 0.7771], ["O", 0.5733, 0.0865, 0.827], ["Sc", 0.5569, 0.9901, 0.972], ["O", 0.3901, 0.796, 0.4153], ["O", 0.5185, 0.0907, 0.317], ["Lu", 0.5194, 0.9437, 0.4454], ["Lu", 0.5485, 0.2669, 0.9119], ["O", 0.6777, 0.0364, 0.5562], ["O", 0.7827, 0.2528, 0.4147], ["O", 0.9751, 0.2284, 0.9434], ["O", 0.2625, 0.2986, 0.5321], ["O", 0.7231, 0.2679, 0.0042], ["O", 0.1736, 0.9779, 0.5108], ["O", 0.1529, 0.9763, 0.0214], ["O", 0.1989, 0.6209, 0.3328], ["O", 0.6583, 0.3354, 0.7647], ["Lu", 0.8442, 0.3326, 0.8466], ["O", 0.6889, 0.0344, 0.1148], ["Lu", 0.7308, 0.6869, 0.002], ["Lu", 0.9225, 0.5857, 0.6081], ["O", 0.4243, 0.083, 0.5459], ["Lu", 0.0197, 0.5903, 0.899], ["O", 0.624, 0.3449, 0.2345], ["Lu", 0.8543, 0.1265, 0.536], ["O", 0.3259, 0.4873, 0.7776], ["O", 0.8378, 0.4818, 0.3044], ["O", 0.1508, 0.7227, 0.0104], ["Sc", 0.0909, 0.0956, 0.896], ["O", 0.8922, 0.97, 0.4224], ["O", 0.004, 0.6494, 0.1779], ["Sc", 0.2139, 0.7972, 0.4072], ["O", 0.1211, 0.8599, 0.2744], ["O", 0.6648, 0.8316, 0.3648], ["O", 0.9018, 0.7389, 0.94], ["O", 0.5959, 0.6007, 0.8742], ["Sc", 0.0521, 0.3432, 0.0776], ["O", 0.3731, 0.7267, 0.8078], ["O", 0.9287, 0.9931, 0.9215], ["Lu", 0.0764, 0.8809, 0.6443], ["O", 0.9105, 0.4534, 0.0099], ["O", 0.7674, 0.7227, 0.6963], ["Lu", 0.2695, 0.1167, 0.648], ["O", 0.0777, 0.5024, 0.7172], ["O", 0.6662, 0.8488, 0.9027], ["O", 0.0963, 0.4181, 0.2469], ["Sc", 0.9419, 0.3314, 0.3498], ["O", 0.0315, 0.4627, 0.4753], ["O", 0.8545, 0.5185, 0.7879], ["Sc", 0.7827, 0.4074, 0.1333], ["O", 0.9055, 0.2706, 0.1779]]}, "run_times": ["r²SCAN and HSE06 on the channel's crystal in our DFT code (8 atoms): 8 s on 16 vCPUs (Intel Xeon).", "melt, quench and vibrations of the glass with PET-MAD, 6 runs (100 atoms): 1,513 to 2,542 s each on 4 vCPUs (AMD EPYC).", "r²SCAN relaxation of the glass in our DFT code, 6 runs (100 atoms): 186 to 622 s each on 16 vCPUs (AMD EPYC, Intel Xeon).", "levels of the glass in our DFT code, once with HSE06 and twice with dielectric-dependent PBE0, 6 runs (100 atoms): 403 to 623 s each on 16 vCPUs (AMD EPYC).", "melt and quench of the insulator on the channel with PET-MAD, 10 runs (275 atoms): 1,389 to 2,913 s each on 16 vCPUs (AMD EPYC).", "r²SCAN relaxation of the stack in our DFT code, 10 runs (371 atoms): 199 to 428 s each on 16 vCPUs (AMD EPYC, Intel Xeon)."]}